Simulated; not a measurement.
{"formula": "K5NpF9", "space_group": "Cmc2_1", "property": "electric field gradients and quadrupole couplings", "method": {"name": "r²SCAN+U (U = 1 eV on Np)", "program": "dft", "known_error": "In our tests on 74 crystals, none a known magnet or with a U, 83 quadrupole couplings lay typically 10% from the measured ones, but small ones can be far off, and in four salts with nearly degenerate d orbitals Fe's Mössbauer splittings were mostly 1.6 to 3 times too large."}, "notes": ["The gradients are for atoms at rest. Vzz is the tensor's principal value of largest size. A coupling is the size of eQVzz/h, for the isotope's tabulated quadrupole moment Q (Stone, IAEA, INDC(NDS)-0833, 2021). A site's number counts its element's sites in the structure's order.", "Spin–orbit coupling is left out, which can move the gradients at and beside Np. In our tests it moved some heavy elements' by next to nothing, and Bi's in Bi₂Se₃ by over half.", "The gradients are those of the magnetic state, whose order, uneven filling of the orbitals or slight distortion can give a site a gradient or an asymmetry that the structure's symmetry forbids. Where it makes a site's atoms differ, the largest is given. An NQR line leaves out the hyperfine field of that order, which would split it.", "The remaining notes are on the crystal's structure and ground state.", "The ground state's moments on neptunium are the spins alone, without the orbital moments that spin–orbit coupling brings. The real moments on neptunium, and their order, may be quite different, or they may vanish.", "With spin–orbit coupling a gap in r²SCAN+U is usually too narrow, so it needn't be nearer the real one than the gap without.", "r²SCAN+U can choose the wrong magnetic order, or give one to a crystal that really has none."], "caution": "Some of these results are doubtful; see the notes after them.", "structure": {"cell": {"a": 7.831, "b": 12.66, "c": 10.398}, "sites": [["K", "4a", 0, 0.0796, 0], ["K", "8b", 0.2404, 0.1418, 0.3422], ["K", "8b", 0.2509, 0.3973, 0.1906], ["Np", "4a", 0, 0.3404, 0.541], ["F", "4a", 0, 0.0207, 0.2511], ["F", "4a", 0, 0.1528, 0.5143], ["F", "4a", 0, 0.2514, 0.7436], ["F", "4a", 0, 0.303, 0.331], ["F", "4a", 0, 0.4562, 0.7029], ["F", "8b", 0.18, 0.4678, 0.4708], ["F", "8b", 0.2296, 0.2208, 0.0662]], "relaxed_in": "r²SCAN+U (U = 1 eV on Np)", "starting_structure": "a guess, made by putting other elements into another crystal's structure, and relaxing or resizing it with learned potentials"}, "values": {"sites": {"K1": {"Vzz_1e21_V_per_m2": 2.64, "asymmetry": 0.77, "Vzz_axis": "at 87° to its shortest bond (to F)", "isotope": "39K", "quadrupole_coupling_size_MHz": 3.85, "highest_NQR_line_MHz": 2.11}, "K2": {"Vzz_1e21_V_per_m2": -2.59, "asymmetry": 0.39, "Vzz_axis": "at 28° to its shortest bond (to F)", "isotope": "39K", "quadrupole_coupling_size_MHz": 3.78, "highest_NQR_line_MHz": 1.94}, "K3": {"Vzz_1e21_V_per_m2": 2.75, "asymmetry": 0.24, "Vzz_axis": "at 81° to its shortest bond (to F)", "isotope": "39K", "quadrupole_coupling_size_MHz": 4.01, "highest_NQR_line_MHz": 2.03}, "Np": {"Vzz_1e21_V_per_m2": null}, "F1": {"Vzz_1e21_V_per_m2": -1.05, "asymmetry": 0.55}, "F2": {"Vzz_1e21_V_per_m2": 4.68, "asymmetry": 0.28}, "F3": {"Vzz_1e21_V_per_m2": 4.53, "asymmetry": 0.57}, "F4": {"Vzz_1e21_V_per_m2": 2.76, "asymmetry": 0.92}, "F5": {"Vzz_1e21_V_per_m2": -2.85, "asymmetry": 0.92}, "F6": {"Vzz_1e21_V_per_m2": 3.71, "asymmetry": 0.67}, "F7": {"Vzz_1e21_V_per_m2": -3.01, "asymmetry": 0.45}}}, "ground_state": {"method": "r²SCAN+U", "program": "dft", "energy_above_hull_meV_per_atom": 0, "magnetic_order": "ferromagnetic", "kind_of_order_is_decided_in_this_method": false}, "notes_on_the_results": {"notes": ["In 10²¹ V/m², Vzz comes out as −11.6 (asymmetry 0.75) at Np. That isn't given as a value, since the f shell may be partly filled, and this calculation can't be relied on for which of its orbitals are filled.", "Where the asymmetry is near 1, Vzz's sign and axis say little.", "The remaining notes are on the crystal's structure and ground state.", "The magnetic order is undecided, since the lowest states are too close to rank with confidence.", "The electrons with a U may settle in several states, and this is the lowest that a search found in this cell."]}, "run_times": {"this_property": ["r²SCAN+U single point with electric field gradients (30 atoms, 96 k-points, spin-polarised): 1.7 min on 16 vCPUs (Intel Xeon)."]}}